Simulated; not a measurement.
{"material": "amorphous SiO₂/largely crystalline HfO₂ with an oxide layer of 75% Po and 25% Ga", "family": "dipole layers between amorphous silica and largely crystalline hafnia", "design": {"dopant": "Po", "codopant": "Ga", "share": 25}, "added_cations_1e14_per_cm2": {"Ga": 1.81, "Po": 5.44}, "method": "Learned potentials made this structure. NEP89 quenched the two films, and PET-MAD relaxed them, and then, with every mass set to 25 u, melted the middle of the stack at 5000 K, held it at 3200 K for 4.5 ps, cooled it to 1400 K in 9 ps and then to 100 K, and relaxed it. r²SCAN at 500 eV (PAW, Γ point, dipole correction) then relaxed it for up to 12 steps, towards 0.12 eV/Å. Atoms tagged 0 stayed where the potentials put them, and those tagged 2 moved as one body. The undoped stacks' and crystalline oxides' values were calculated beforehand in the DFT code, with the same PAW files. A threshold shift is the vacuum step of a blank, which is the same stack with a layer of HfO₂, less this stack's.", "check_against_measurements": "This method missed its check: for six elements, differences between mean shifts were 0.32 V off, where 0.25 was allowed and predicting no change gives 0.44. That supports a large change's direction, and not its size. The other quantities are unchecked. No measured shift was compared for Ga. No measured shift was compared for Po.", "limits": "There is no silicon channel, gate metal or fixed charge, and the layer was put at the interface by hand. The potentials have no explicit long-range electrostatics. PET-MAD's energies favour large dipoles more than r²SCAN's do, so it probably exaggerates differences between layers. The slab's free faces can set its gap. The melt's height is fixed by an assumed volume for each oxide, which the added thickness mostly repeats.", "note": "This is one small glass. Its step scatters from glass to glass by 0.6 to 1.2 V, depending on the layer, so only the mean of many is a prediction. A state's shares are as the DFT code divides it among the atoms, and another division would give other shares.", "zero_of_the_shifts": "The blank only adds HfO₂ to HfO₂, which should shift nothing, yet its vacuum step lies 0.26 ± 0.05 V from that of the stack with no layer, for an unknown cause. So the zero of these shifts is unsure by about that much, and those from the blank were mostly more negative than the measured ones.", "threshold_shift_of_all_cells_V": {"mean": -0.705, "standard_error": 0.066, "cells": 123, "mean_from_the_stack_with_no_layer": -0.446}, "r2SCAN": {"vacuum_step_hafnia_less_silica_eV": -1.603, "slab_gap_eV": 3.131, "highest_filled_state_shares": {"O": 0.95, "Si": 0.0, "Hf": 0.05, "Po": 0.0, "Ga": 0.0}, "lowest_empty_state_shares": {"O": 0.47, "Si": 0.01, "Hf": 0.04, "Po": 0.47, "Ga": 0.0}, "threshold_shift_V": -0.321, "largest_force_left_eV_per_angstrom": 0.087, "dopants": {"Ga": {"effective_coordination_number": 4.27, "oxygen_bond_angstrom": 1.884, "share_of_its_oxygens_on_Si": 0.33, "share_of_its_oxygens_on_Hf": 0.33}, "Po": {"effective_coordination_number": 3.7, "oxygen_bond_angstrom": 2.085, "share_of_its_oxygens_on_Si": 0.26, "share_of_its_oxygens_on_Hf": 0.63}}, "Si_O_Si_bridges": 40, "oxygens_on_one_Si": 16, "O_O_bonds": 0}, "structure_from_the_learned_potentials": {"cell_angstrom": [10.5, 10.5, 29.0], "elements": "O O O O O Si O Si O O O O Si O Si O Si O Si O O O O Si O Si Si Si O Si O O O Si O Si Si O Si Si O O Si O O Si O Si O O O O O O O Si Si O O O O Si O O O O O O Si O O Si O O O O Hf O Hf Hf Hf Hf O O O O O O O Hf O O O O O O Hf O Hf Hf O O O O O O Hf O O O O Hf O Hf O O O Hf O Hf O O O O Hf O O O O O Hf Hf Hf O O Hf Hf O O Hf O Hf Hf Hf O O O Po O Po O Po O Po Po O O Po Ga O O O O O O Ga O", "tags": "11101000101010011001111111101001000111111101001000110011101000000100001011211122222121222121112122121111212211212121222222112212221211111211211211111111111111111111111", "positions_angstrom": [[0.214, 2.514, 12.626], [2.184, 7.92, 9.832], [4.108, 6.011, 11.688], [7.817, 4.798, 7.833], [6.088, 10.134, 17.429], [1.522, 1.25, 6.082], [5.402, 3.393, 7.576], [4.64, 0.647, 6.213], [7.735, 1.453, 18.607], [2.52, 8.545, 5.262], [4.0, 4.439, 9.649], [1.077, 5.396, 6.563], [4.927, 10.45, 9.224], [9.558, 6.74, 7.794], [8.636, 4.002, 6.677], [9.369, 0.857, 8.683], [3.938, 5.742, 15.667], [3.071, 0.876, 5.968], [10.462, 2.067, 8.436], [4.467, 8.476, 13.03], [3.554, 6.345, 14.177], [7.381, 6.779, 9.329], [5.388, 1.103, 10.285], [9.949, 6.048, 11.512], [0.229, 2.721, 9.862], [1.236, 8.647, 10.976], [7.46, 7.237, 12.828], [1.106, 8.886, 5.98], [6.113, 6.438, 13.312], [4.436, 5.568, 5.581], [0.708, 10.421, 5.519], [0.438, 5.122, 12.395], [4.964, 9.688, 5.58], [10.241, 6.297, 6.375], [1.336, 2.779, 5.477], [7.137, 8.262, 9.94], [3.937, 4.441, 11.273], [7.047, 8.167, 11.564], [4.617, 0.149, 16.889], [9.37, 10.318, 9.922], [2.601, 3.794, 11.932], [9.539, 5.423, 10.057], [2.011, 4.146, 6.109], [0.371, 9.797, 10.219], [1.316, 8.785, 7.606], [4.153, 4.334, 8.061], [4.513, 1.672, 16.438], [5.995, 3.208, 6.052], [0.04, 7.7, 5.597], [4.352, 5.691, 7.202], [0.173, 7.488, 11.455], [5.227, 6.477, 16.277], [7.597, 3.036, 5.946], [9.241, 5.176, 5.707], [3.345, 10.064, 9.29], [1.215, 3.744, 12.828], [4.562, 6.878, 12.989], [9.753, 3.099, 7.418], [5.843, 9.11, 9.426], [5.626, 4.54, 5.187], [3.855, 8.33, 7.501], [4.02, 8.399, 5.871], [4.667, 7.1, 5.135], [5.421, 1.825, 5.448], [1.115, 1.322, 7.627], [7.868, 3.113, 11.276], [2.792, 3.655, 7.462], [5.012, 0.698, 7.798], [2.661, 8.774, 8.523], [3.067, 4.83, 5.067], [8.697, 3.536, 17.454], [8.626, 5.834, 8.763], [9.678, 4.916, 15.602], [3.939, 5.308, 18.296], [2.194, 1.951, 23.932], [8.042, 8.059, 14.101], [4.17, 9.3, 19.779], [1.599, 3.75, 14.432], [7.443, 8.349, 23.505], [2.192, 5.762, 22.409], [0.443, 8.35, 23.507], [0.443, 3.098, 23.507], [7.443, 6.876, 22.117], [2.035, 2.595, 16.832], [0.442, 9.6, 21.922], [1.866, 0.63, 15.051], [0.444, 1.627, 22.117], [5.694, 7.204, 23.931], [0.444, 4.35, 21.924], [5.629, 6.672, 18.401], [9.191, 9.643, 23.878], [3.635, 0.096, 18.232], [6.054, 8.378, 19.563], [4.258, 9.666, 15.645], [9.192, 1.951, 23.93], [0.773, 5.07, 18.043], [3.944, 8.349, 23.508], [7.442, 1.626, 22.116], [4.244, 4.154, 19.89], [5.692, 5.762, 22.409], [0.231, 2.537, 18.696], [1.651, 8.58, 14.845], [0.495, 7.509, 18.941], [4.183, 4.179, 15.444], [2.192, 7.202, 23.933], [9.897, 1.646, 16.163], [5.692, 0.513, 22.406], [9.193, 7.202, 23.932], [5.62, 0.267, 20.33], [2.346, 8.354, 20.016], [3.941, 4.348, 21.926], [0.656, 4.126, 19.832], [7.442, 9.6, 21.921], [3.226, 2.432, 15.103], [3.941, 9.599, 21.923], [5.804, 3.03, 19.789], [2.19, 9.644, 23.881], [2.192, 0.514, 22.407], [0.443, 6.877, 22.118], [9.193, 0.514, 22.406], [5.693, 1.953, 23.932], [5.692, 4.394, 23.883], [9.202, 4.739, 20.042], [9.265, 0.155, 20.351], [7.443, 3.098, 23.507], [3.943, 1.626, 22.118], [2.193, 5.53, 20.3], [3.942, 6.875, 22.121], [7.44, 4.349, 21.924], [2.19, 4.393, 23.884], [7.652, 3.472, 19.339], [9.193, 5.763, 22.408], [7.377, 10.076, 19.625], [8.895, 8.672, 19.0], [3.982, 7.865, 18.268], [0.431, 9.415, 19.813], [2.369, 6.703, 18.651], [9.192, 4.392, 23.88], [1.931, 0.36, 20.264], [3.142, 9.833, 13.8], [5.693, 9.644, 23.88], [2.039, 1.48, 18.565], [0.214, 3.48, 16.711], [3.943, 3.098, 23.508], [8.793, 0.616, 11.23], [2.457, 6.25, 16.389], [0.793, 10.318, 17.906], [0.244, 10.208, 15.872], [2.545, 3.005, 19.749], [6.374, 1.927, 11.879], [8.242, 10.177, 15.975], [7.532, 4.499, 16.005], [6.839, 4.921, 18.077], [0.949, 6.678, 14.964], [6.738, 8.798, 15.661], [8.449, 9.077, 9.52], [7.337, 7.476, 17.144], [9.257, 6.876, 18.071], [9.584, 2.314, 11.24], [3.844, 1.206, 13.594], [7.158, 2.547, 15.597], [5.522, 5.764, 20.28], [5.207, 3.583, 11.84], [8.585, 6.17, 12.382], [10.229, 7.631, 16.36], [8.073, 1.403, 16.765], [2.0, 9.323, 12.208]]}, "structure_after_r2SCAN": {"cell_angstrom": [10.5, 10.5, 29.0], "elements": "O O O O O Si O Si O O O O Si O Si O Si O Si O O O O Si O Si Si Si O Si O O O Si O Si Si O Si Si O O Si O O Si O Si O O O O O O O Si Si O O O O Si O O O O O O Si O O Si O O O O Hf O Hf Hf Hf Hf O O O O O O O Hf O O O O O O Hf O Hf Hf O O O O O O Hf O O O O Hf O Hf O O O Hf O Hf O O O O Hf O O O O O Hf Hf Hf O O Hf Hf O O Hf O Hf Hf Hf O O O Po O Po O Po O Po Po O O Po Ga O O O O O O Ga O", "tags": "11101000101010011001111111101001000111111101001000110011101000000100001011211122222121222121112122121111212211212121222222112212221211111211211211111111111111111111111", "positions_angstrom": [[0.209, 2.443, 12.59], [2.194, 7.874, 9.808], [4.166, 5.956, 11.537], [7.817, 4.798, 7.833], [6.167, 9.967, 17.222], [1.522, 1.25, 6.082], [5.402, 3.393, 7.576], [4.64, 0.647, 6.213], [7.833, 1.354, 18.272], [2.52, 8.545, 5.262], [3.998, 4.317, 9.644], [1.077, 5.396, 6.563], [4.913, 10.441, 9.216], [9.558, 6.74, 7.794], [8.636, 4.002, 6.677], [9.355, 0.872, 8.661], [4.011, 5.665, 15.415], [3.071, 0.876, 5.968], [10.462, 2.067, 8.436], [4.508, 8.456, 12.719], [3.595, 6.352, 13.964], [7.386, 6.758, 9.344], [5.394, 1.04, 10.324], [9.969, 5.976, 11.443], [0.22, 2.688, 9.881], [1.202, 8.597, 10.901], [7.544, 7.214, 12.7], [1.106, 8.886, 5.98], [6.164, 6.479, 13.188], [4.436, 5.568, 5.581], [0.708, 10.421, 5.519], [0.473, 5.063, 12.322], [4.964, 9.688, 5.58], [10.241, 6.297, 6.375], [1.336, 2.779, 5.477], [7.135, 8.273, 9.864], [3.969, 4.366, 11.25], [7.164, 8.214, 11.492], [4.751, 0.057, 16.622], [9.35, 10.28, 9.846], [2.635, 3.733, 11.942], [9.581, 5.366, 9.996], [2.011, 4.146, 6.109], [0.337, 9.706, 10.112], [1.316, 8.785, 7.606], [4.153, 4.334, 8.061], [4.729, 1.581, 16.14], [5.995, 3.208, 6.052], [0.04, 7.7, 5.597], [4.352, 5.691, 7.202], [0.174, 7.432, 11.449], [5.313, 6.389, 15.98], [7.597, 3.036, 5.946], [9.241, 5.176, 5.707], [3.327, 10.063, 9.294], [1.21, 3.667, 12.755], [4.621, 6.869, 12.786], [9.753, 3.099, 7.418], [5.803, 9.075, 9.404], [5.626, 4.54, 5.187], [3.855, 8.33, 7.501], [4.02, 8.399, 5.871], [4.667, 7.1, 5.135], [5.421, 1.825, 5.448], [1.115, 1.322, 7.627], [7.842, 3.004, 11.338], [2.792, 3.655, 7.462], [5.012, 0.698, 7.798], [2.661, 8.774, 8.523], [3.067, 4.83, 5.067], [8.81, 3.402, 17.08], [8.626, 5.834, 8.763], [9.757, 4.871, 15.287], [4.02, 5.143, 17.931], [2.287, 1.704, 23.57], [8.196, 7.995, 13.958], [4.252, 9.135, 19.425], [1.585, 3.681, 14.37], [7.537, 8.101, 23.142], [2.285, 5.515, 22.047], [0.536, 8.102, 23.145], [0.537, 2.851, 23.145], [7.537, 6.628, 21.754], [2.2, 2.475, 16.586], [0.536, 9.353, 21.56], [1.986, 0.577, 14.789], [0.537, 1.38, 21.755], [5.788, 6.956, 23.569], [0.537, 4.103, 21.562], [5.727, 6.509, 18.083], [9.284, 9.395, 23.516], [3.702, -0.02, 17.887], [6.15, 8.186, 19.243], [4.428, 9.596, 15.352], [9.286, 1.704, 23.568], [0.844, 4.912, 17.694], [4.037, 8.101, 23.146], [7.536, 1.379, 21.754], [4.292, 3.958, 19.52], [5.786, 5.515, 22.047], [0.291, 2.374, 18.349], [1.837, 8.522, 14.715], [0.54, 7.246, 18.724], [4.264, 4.118, 15.097], [2.286, 6.955, 23.571], [10.046, 1.558, 15.792], [5.785, 0.266, 22.044], [9.286, 6.954, 23.57], [5.71, 0.078, 19.964], [2.433, 8.17, 19.658], [4.034, 4.101, 21.564], [0.729, 3.947, 19.478], [7.536, 9.352, 21.559], [3.376, 2.341, 14.889], [4.034, 9.351, 21.561], [5.855, 2.845, 19.38], [2.284, 9.396, 23.519], [2.286, 0.266, 22.045], [0.537, 6.629, 21.756], [9.286, 0.266, 22.044], [5.786, 1.705, 23.569], [5.786, 4.147, 23.521], [9.281, 4.648, 19.679], [9.358, -0.032, 19.98], [7.536, 2.851, 23.145], [4.036, 1.379, 21.756], [2.3, 5.314, 19.94], [4.036, 6.628, 21.758], [7.534, 4.102, 21.562], [2.283, 4.146, 23.522], [7.692, 3.345, 18.998], [9.287, 5.516, 22.046], [7.465, 9.896, 19.256], [8.982, 8.478, 18.642], [4.076, 7.7, 17.938], [0.484, 9.196, 19.471], [2.446, 6.541, 18.34], [9.286, 4.144, 23.518], [2.01, 0.132, 19.909], [3.249, 9.803, 13.573], [5.787, 9.397, 23.518], [2.05, 1.297, 18.265], [0.371, 3.391, 16.308], [4.036, 2.851, 23.146], [8.817, 0.503, 11.204], [2.518, 6.122, 16.119], [0.845, 10.129, 17.532], [0.321, 10.129, 15.517], [2.599, 2.801, 19.441], [6.309, 1.863, 11.929], [8.34, 10.117, 15.769], [7.665, 4.395, 15.639], [6.942, 4.771, 17.682], [1.084, 6.668, 14.703], [6.866, 8.717, 15.456], [8.405, 9.092, 9.351], [7.452, 7.316, 16.822], [9.363, 6.666, 17.749], [9.538, 2.224, 11.22], [4.025, 1.152, 13.344], [7.34, 2.461, 15.156], [5.629, 5.528, 19.912], [5.229, 3.55, 11.887], [8.59, 6.064, 12.281], [10.384, 7.528, 16.122], [8.232, 1.403, 16.445], [1.943, 9.305, 12.125]]}, "run_times": ["melt and quench of 2 cells with the learned potential PET-MAD, 64 runs (167 atoms): 2,151 to 11,276 s each on 4 vCPUs (AMD EPYC, Intel Xeon).", "r²SCAN relaxation, 127 runs (167 atoms): 520 to 3,984 s each on 16 vCPUs (AMD EPYC, Intel Xeon).", "HSE06 single point, 4 runs (167 atoms): 663 to 1,108 s each on 16 vCPUs (AMD EPYC, Intel Xeon)."]}